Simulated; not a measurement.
{"formula": "Sr2CrNbO6", "space_group": "Fm-3m", "property": "surface energy and band edges", "of": {"face": "(1 0 0)", "terminations": ["Sr2O2, with CrNbO4 at 1.97 Å beneath it as cut", "CrNbO4, with Sr2O2 at 1.97 Å beneath it as cut"]}, "method": {"name": "r²SCAN+U (U = 1 eV on Cr) on a slab, with HSE06 for the band edges that are marked so", "program": "dft", "known_error": "Magnets with a gap are untested, and on ten faces of other crystals ionisation energies were on average 0.8 eV too low in r²SCAN and 0.4 eV off in HSE06, and up to 1.7 and 1.1 too low. No slab in those tests had a U."}, "notes": ["The slab was started in the crystal's magnetic order, and no other was tried at the face.", "The band edges are the crystal's own, and leave out the face's states in the gap, which either side may hold.", "The moments are sizes, for each element's outermost atoms, however deep those lie. Each is within a sphere whose radius is about 0.4 of its atom's shortest bond, so a change in that bond at the face changes the value by that alone.", "The cut breaks 25.7 Sr–O (2.79 Å), 3.2 Cr–O (1.97 Å) and 3.2 Nb–O (1.98 Å) bonds per nm², for the two new faces together.", "The slab's two sides differ, so its energy and stress are their means, and any pair of numbers is in the order of the terminations.", "With a U, the d or f electrons at a face may have several states, and no other was sought.", "The slab is bare and stoichiometric. A learned potential (PET-OMat) chose its cut and starting positions, from which r²SCAN+U relaxed it, with its middle held. A reconstruction may have been missed.", "The remaining notes are on the crystal's structure and ground state.", "In our tests on oxides, the gap in r²SCAN with a U missed measured ones by 0.5 eV on average, and was about as often too wide as too narrow.", "r²SCAN+U can choose the wrong magnetic order, or give one to a crystal that really has none."], "structure": {"cell": {"a": 7.889}, "sites": [["Sr", "8c", 0.25, 0.25, 0.25], ["Cr", "4a", 0, 0, 0], ["Nb", "4b", 0.5, 0.5, 0.5], ["O", "24e", 0.2496, 0, 0]], "relaxed_in": "r²SCAN+U (U = 1 eV on Cr)", "starting_structure": "a calculated one from the Materials Project", "slab": {"atoms": 60, "thickness_A": 23.7, "surface_cell": {"a": 5.58, "b": 5.58, "gamma": 90.0}}}, "values": {"mean_surface_energy_J_per_m2": 1.35, "ionisation_energy_eV": [3.34, 5.1], "electron_affinity_eV": [1.23, 2.99], "ionisation_energy_hse06_eV": [4.23, 5.91], "electron_affinity_hse06_eV": [0.95, 2.63], "filled_surface_states_above_valence_top_eV": 0.36, "mean_tensile_surface_stress_averaged_over_directions_N_per_m": 2.0, "outer_atoms_move_out_from_slab_middle_A": [{"O": 0.03, "Sr": -0.18}, {"Cr": -0.09, "O": -0.05, "Nb": -0.13}], "moment_within_spheres_of_topmost_atoms_μB": [{"Cr": 2.34}, {"Cr": 2.3}], "their_moment_within_spheres_in_the_crystal_μB": [{"Cr": 2.35}, {"Cr": 2.35}]}, "ground_state": {"method": "r²SCAN+U", "program": "dft", "energy_above_hull_meV_per_atom": 0, "magnetic_order": "antiferromagnetic"}, "run_times": {"this_property": ["The learned potential PET-OMat, first guess at the structure, which DFT may not use (20 atoms): 7 s on 4 vCPUs (AMD EPYC).", "The learned potential PET-OMat, screening and relaxations of candidate slabs, 4 runs: from 53 s (at most 96 atoms, 1 face) to 4.0 min (at most 200 atoms, 2 faces) on 16 vCPUs, summing to 10 min.", "r²SCAN+U single point, 9 runs (spin-polarised, cell with vacuum): from 35 s (40 atoms, 6 k-points) to 4.2 min (100 atoms, 12 k-points) on 16 vCPUs, summing to 12 min.", "r²SCAN+U single point, 4 runs (spin-polarised): from 26 s (20 atoms, 60 k-points) to 42 s (40 atoms, 9 k-points, cell with vacuum) on 4 vCPUs (Intel Xeon), summing to 2.2 min.", "r²SCAN+U relaxation in a fixed cell, 6 runs (spin-polarised, cell with vacuum): from 24 s (40 atoms, 9 k-points, 5 steps) to 3.8 min (100 atoms, 6 k-points, 7 steps) on 16 vCPUs, summing to 9.3 min.", "r²SCAN+U single point with band energies, 3 runs (spin-polarised, cell with vacuum): from 41 s (60 atoms, 16 k-points, bands at 17 k-points) to 8.6 min (100 atoms, 12 k-points, bands at 18 k-points) on 16 vCPUs, summing to 13 min.", "r²SCAN+U single point with band energies (20 atoms, 32 k-points, bands at 1 k-point, spin-polarised): 21 s on 4 vCPUs (Intel Xeon).", "HSE06 single point with band energies (20 atoms, 32 k-points, bands at 1 k-point, spin-polarised): 48 s on 16 vCPUs (AMD EPYC).", "HSE06 single point, 3 runs (spin-polarised, cell with vacuum): from 3.8 min (40 atoms, 6 k-points) to 6.8 min (60 atoms, 6 k-points) on 16 vCPUs (Intel Xeon), summing to 15 min.", "Together these used 16 vCPU-hours.", "These runs were for 3 cuts of its faces together."]}}